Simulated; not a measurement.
{"formula": "CrPd6Bi", "space_group": "P4/mmm", "property": "plasma frequency and Fermi velocity", "method": {"name": "r²SCAN", "program": "The DFT code and BoltzTraP2 26.3.1", "known_error": "In our tests on 28 metals, its plasma frequencies missed the measured ones by 13% in the median and were mostly too high, most of all in the magnets Fe and FeSn, at 1.7 and 2.6 times the measured."}, "notes": ["BoltzTraP2 interpolated the bands from 1305 irreducible k-points. The sums over the Fermi surface are at 300 K, without spin–orbit coupling. The plasma frequency is Drude's, unscreened. All electrons are taken to have one mean free path λ, which isn't calculated. Correlations that make electrons heavier are left out.", "These are the figures of the magnetic order that is given, and can change much with that order.", "The remaining notes are on the crystal's structure and ground state.", "r²SCAN puts the magnetic metals Cr, Fe and Co too low in energy beside many of their compounds, so one that has been made can seem unstable, most of all where that element is among its competing phases.", "r²SCAN can give a metal moments that are too large, or that the real one lacks, and can choose the wrong order."], "structure": {"cell": {"a": 4.011, "c": 7.94}, "sites": [["Cr", "1a", 0, 0, 0], ["Pd", "1c", 0.5, 0.5, 0], ["Pd", "1d", 0.5, 0.5, 0.5], ["Pd", "4i", 0, 0.5, 0.2377], ["Bi", "1b", 0, 0, 0.5]], "relaxed_in": "r²SCAN", "starting_structure": "a calculated one from the Alexandria database"}, "values": {"plasma_frequency_eV": 2.94, "rms_fermi_velocity_1e5_m_per_s": 2.55, "resistivity_times_mean_free_path_1e-16_ohm_m2": 17.1, "lowest_plasma_frequency_eV": 2.69, "highest_plasma_frequency_eV": 3.38, "resistivity_times_mean_free_path_along_best_axis_1e-16_ohm_m2": 13.1, "resistivity_times_mean_free_path_along_worst_axis_1e-16_ohm_m2": 20.3}, "ground_state": {"method": "r²SCAN", "program": "dft", "energy_above_hull_meV_per_atom": 13, "magnetic_order": "antiferromagnetic"}, "notes_on_the_results": {"notes": ["The plasma frequency is 2.69 eV in the ab plane and 3.38 along c, with a root mean square of 2.94. On their own k-mesh, these sums have 0.81 states per eV and atom at the Fermi level.", "The resistivity times λ is 20.3 × 10⁻¹⁶ Ω m² in the ab plane and 13.1 along c, with a harmonic mean of 17.1."]}, "run_times": {"this_property": ["r²SCAN single point with band energies, 18 runs (16 atoms, 360 k-points, spin-polarised): from 22 s (bands at 39 k-points) to 82 s (bands at 261 k-points) on 16 vCPUs (AMD EPYC), summing to 17 min.", "BoltzTraP2, band interpolation and Boltzmann transport, 5 runs (16 atoms): from 6 s (24 bands, 39 irreducible k-points) to 20 s (26 bands, 1,305 irreducible k-points) on 4 vCPUs (AMD EPYC), summing to 49 s.", "Together these used 4.6 vCPU-hours."]}}